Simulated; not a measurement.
{"formula": "Rb3ScCl6", "space_group": "Fm-3m", "property": "spin–orbit splittings at the band edges", "method": {"name": "r²SCAN with spin–orbit coupling", "program": "dft", "known_error": "In our tests on 11 semiconductors with no atom heavier than tellurium, r²SCAN's split-off energies were typically 5% under the measured ones (in Carrier and Wei, arXiv:cond-mat/0403409), while its gaps are usually too narrow, and its spin splittings have had only one test against measurement (Sakano et al., arXiv:1205.3005)."}, "notes": ["The bands, and so the gap, were made self-consistent with spin–orbit coupling, with no atom moved.", "The crystal has an inversion, which with time reversal keeps every level twofold, so no band's spins are split.", "The remaining notes are on the crystal's structure and ground state.", "A real form can lie above another if it is made at high pressure or temperature. DFT can also misrank two forms, as r²SCAN puts rutile above anatase, and hcp Co above bcc.", "The gap of a halide in r²SCAN+rVV10 is typically 25 to 35% too narrow, by our tests."], "caution": "The crystal's structure or ground state is in some doubt; see the notes after the results.", "structure": {"cell": {"a": 10.97}, "sites": [["Rb", "4a", 0, 0, 0], ["Rb", "8c", 0.25, 0.25, 0.25], ["Sc", "4b", 0.5, 0.5, 0.5], ["Cl", "24e", 0.2748, 0, 0]], "relaxed_in": "r²SCAN+rVV10", "starting_structure": "a measured one from the Crystallography Open Database"}, "values": {"r²SCAN_gap_without_the_coupling_eV": 4.62, "r²SCAN_gap_with_the_coupling_eV": 4.6, "valence_top_at": "Γ", "conduction_bottom_at": "X", "valence_spin_splitting_meV": 0, "valence_spin_splitting_coefficient_α_eV_Å": 0, "conduction_spin_splitting_meV": 0, "conduction_spin_splitting_coefficient_α_eV_Å": 0}, "ground_state": {"method": "r²SCAN+rVV10", "program": "dft", "energy_above_hull_meV_per_atom": 77, "magnetic_order": "none"}, "notes_on_the_results": {"notes": ["Without the coupling, the valence edge at Γ is a threefold level. With it, the second pair of levels there lies under 1 meV lower than the first, and the third 63 meV lower. The closest fit to one threefold level has a split-off energy of 63 meV. That doesn't count as a value, since without the coupling another level lies only 288 meV beyond it, and may be among those pairs.", "Without the coupling, the conduction edge at X has three levels within 281 meV. With it, the second pair of levels there lies 272 meV higher than the first, and the third 290 meV higher. The closest fit to one threefold level has a split-off energy of 26 meV. That doesn't count as a value, since unrelated levels can fit so small an energy by chance.", "The remaining notes are on the crystal's structure and ground state.", "Its volume ends 8% larger than in the measured structure from which it began, which is beyond the usual error.", "The crystal lies 77 meV per atom above another structure of this formula, one built by analogy with a form of K₃ScCl₆, in space group P2_1/c."]}, "run_times": {"this_property": ["r²SCAN single point, 2 runs (10 atoms): 6 s (5×5×5 k-mesh) and 8 s (3×3×3 k-mesh) on 4 vCPUs (AMD EPYC).", "r²SCAN single point with band energies, 2 runs (10 atoms, 3×3×3 k-mesh): 6 s (bands at 21 k-points) and 7 s (bands at 11 k-points) on 4 vCPUs (AMD EPYC).", "r²SCAN+SOC single point with band energies (10 atoms, 3×3×3 k-mesh, with a search for the band edges over many further k-points): 15 s on 16 vCPUs (AMD EPYC).", "Together these used 5.8 vCPU-minutes."]}}